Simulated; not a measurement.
{"formula": "SrMgGe", "space_group": "Pnma", "property": "point defect", "of": {"defect": "B on Ge's site"}, "method": {"name": "r²SCAN supercell at one k-point, searched from several starting structures in PBEsol, corrected for its size, and set against HSE06's band edges", "program": "VASP 6.6.1, with our DFT code for the band edges and the permittivity, and pydefect 0.10.1 for the correction", "known_error": "Twenty-four acceptors' levels were 0.26 eV from measured ones on average, and mostly too deep; formation energies were 0.5 eV off for Schottky and Frenkel pairs, nearly all in halides, and a like calculation of neutral oxygen vacancies was 0.8 eV off."}, "notes": ["Charges from +1 to −1 were calculated, in a supercell of 48 atoms whose images lie 11.6 Å apart. There, at one mean-value k-point, away from Γ, VASP relaxed eight defect structures with PBEsol, and then, with r²SCAN, the best at each charge that the defect held. A relaxation stops, often at its first step in the second functional, once it is predicted to gain under 4 meV more in the first or 8 meV in the second, and that gain is counted. One that runs out of steps may have up to 50 meV left. The size correction (after Kumagai and Oba) uses a static permittivity of 23 to 31 by axis, from our DFT code's perturbation theory with r²SCAN. That functional gives this crystal a direct gap of only 0.32 eV, so the permittivity is a rough one, from a coarse k-mesh that avoids the points of high symmetry.", "Aligned by the mean electrostatic potential, HSE06's valence-band top lies 0.12 eV below r²SCAN's, and its conduction-band bottom 0.02 eV below r²SCAN's, whose gap is 0.30 eV with the supercell's settings. Unless it is said below, a deep level stays put while those edges move, so its depth changes by that edge's shift.", "Only the nearest neighbours are listed, so longer bonds may be left out.", "The remaining notes are on the crystal's structure and ground state.", "A real form can lie above another if it is made at high pressure or temperature. DFT can also misrank two forms, as r²SCAN puts rutile above anatase, and hcp Co above bcc."], "caution": "The crystal's structure or ground state is in some doubt; see the notes after the results.", "values": {"host_band_gap_eV": 0.39, "stable_charges": [0, -1], "transition_levels": [{"charges": "0/-1", "above_valence_band_eV": 0.01, "below_conduction_band_eV": 0.38, "kind": "shallow acceptor"}], "formation_energy_with_fermi_level_at_valence_band_top_eV": {"0": 2.22, "-1": 2.23}, "formation_energy_with_fermi_level_in_mid_gap_eV": 2.04, "growth_for_these_energies": {"favours_the_defect": "most", "chemical_potentials_from_elements_at_0_K_eV": {"B": -0.59, "Ge": -1.64}, "in_equilibrium_with": ["solid Sr₂Ge from the Materials Project", "solid SrB₆ from the Materials Project", "solid SrMg₂ from the Materials Project"]}}, "structure": {"cell": {"a": 7.842, "b": 4.605, "c": 8.567}, "sites": [["Sr", "4c", 0.0151, 0.25, 0.1834], ["Mg", "4c", 0.1413, 0.25, 0.5629], ["Ge", "4c", 0.2803, 0.25, 0.8914]], "relaxed_in": "r²SCAN", "starting_structure": "a calculated one from the Materials Project"}, "ground_state": {"method": "r²SCAN", "program": "our DFT code", "energy_above_hull_meV_per_atom": 11, "magnetic_order": "none"}, "notes_on_the_results": {"notes": ["The level (0/−1) is shallow: no deeper state of its hole was found by a search that began in PBEsol, and a hydrogen-like model with a calculated band mass of 0.42 free-electron masses binds it by under 0.01 eV.", "At a charge of −1, it has 4 Mg at 2.53 to 2.90 Å and 5 Sr at 3.15 to 3.31 Å, where Ge had 4 Mg at 2.80 to 3.02 Å and 5 Sr at 3.25 to 3.33 Å.", "The remaining notes are on the crystal's structure and ground state.", "The crystal lies 11 meV per atom above another structure of this formula, one built by analogy with a form of BaMgGe, in space group P4/nmm.", "In r²SCAN, a gap as narrow as this crystal's is often half the real one, or less."]}, "run_times": {"this_property": ["Our DFT code, r²SCAN single point (12 atoms, 45 k-points): 9 s on 4 vCPUs (AMD EPYC).", "Our DFT code, HSE06 single point with band energies (12 atoms, 54 k-points, bands at 4 k-points): 85 s on 16 vCPUs (AMD EPYC).", "Our DFT code, r²SCAN single point with band energies (12 atoms, 72 k-points, bands at 4 k-points): 10 s on 4 vCPUs (AMD EPYC).", "Our DFT code, r²SCAN DFPT permittivity and Born charges with their ground state (12 atoms, 45 k-points): 1.7 min on 16 vCPUs (AMD EPYC).", "Our DFT code, r²SCAN DFPT Γ-point phonons with their ground state (12 atoms, 45 k-points): 11 min on 16 vCPUs (AMD EPYC).", "pydefect, finite-size charge corrections, 7 runs: 2 to 4 s each on 4 vCPUs (Intel Xeon), summing to 19 s.", "Its runs, timed or not, include those on the perfect crystal, and any on an element, but not those behind its hull of competing phases."]}}